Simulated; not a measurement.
{"formula": "NiP3O9", "space_group": "P2_12_12_1", "property": "electric field gradients and quadrupole couplings", "method": {"name": "r²SCAN+U (U = 2.4 eV on Ni)", "program": "our DFT code", "known_error": "In our tests on 74 crystals, none a known magnet or with a U, 83 quadrupole couplings lay typically 10% from the measured ones, but small ones can be far off, and in four salts with nearly degenerate d orbitals Fe's Mössbauer splittings were mostly 1.6 to 3 times too large."}, "notes": ["The gradients are for atoms at rest. Vzz is the tensor's principal value of largest size. A coupling is the size of eQVzz/h, for the isotope's tabulated quadrupole moment Q (Stone, IAEA, INDC(NDS)-0833, 2021). A site's number counts its element's sites in the structure's order.", "The gradient at Ni is less sure than the known error says. In our repeats of gradients over 0.3 × 10²¹ V/m² that passed our other checks, our DFT code's and VASP's sizes differed by over a quarter at 17 of 48 sites of Ni and 12 of 44 of Ir, against 4% of all others.", "The gradients are those of the magnetic state, whose order, uneven filling of the orbitals or slight distortion can give a site a gradient or an asymmetry that the structure's symmetry forbids. Where it makes a site's atoms differ, the largest is given. An NQR line leaves out the hyperfine field of that order, which would split it.", "The remaining notes are on the crystal's structure and ground state.", "In our tests on oxides, the gap in r²SCAN with a U missed measured ones by 0.5 eV on average, and was about as often too wide as too narrow.", "r²SCAN+U can choose the wrong magnetic order, or give one to a crystal that really has none."], "caution": "Some of these results are doubtful; see the notes after them.", "structure": {"cell": {"a": 8.158, "b": 8.229, "c": 8.666}, "sites": [["Ni", "4a", 0.1389, 0.1388, 0.1464], ["P", "4a", 0.0317, 0.6813, 0.6903], ["P", "4a", 0.1702, 0.507, 0.1972], ["P", "4a", 0.2086, 0.1946, 0.5538], ["O", "4a", 0.0439, 0.233, 0.6483], ["O", "4a", 0.0874, 0.3617, 0.1282], ["O", "4a", 0.0993, 0.1219, 0.9128], ["O", "4a", 0.0913, 0.5912, 0.3312], ["O", "4a", 0.136, 0.8181, 0.6273], ["O", "4a", 0.1494, 0.5386, 0.7502], ["O", "4a", 0.1645, 0.1607, 0.3924], ["O", "4a", 0.1826, 0.9154, 0.1477], ["O", "4a", 0.2034, 0.6312, 0.0607]], "relaxed_in": "r²SCAN+U (U = 2.4 eV on Ni)", "starting_structure": "a calculated one from the Alexandria database"}, "values": {"sites": {"Ni": {"Vzz_1e21_V_per_m2": -5.79, "asymmetry": 0.07, "isotope": "61Ni", "quadrupole_coupling_size_MHz": 22.7, "highest_NQR_line_MHz": 11.4}, "P1": {"Vzz_1e21_V_per_m2": -6.42, "asymmetry": 0.57}, "P2": {"Vzz_1e21_V_per_m2": -6.28, "asymmetry": 0.93}, "P3": {"Vzz_1e21_V_per_m2": -6.97, "asymmetry": 0.63}, "O1": {"Vzz_1e21_V_per_m2": 14.2, "asymmetry": 0.31, "Vzz_axis": "at 22° to its shortest bond (to P)", "isotope": "17O", "quadrupole_coupling_size_MHz": 8.8, "highest_NQR_line_MHz": 2.59}, "O2": {"Vzz_1e21_V_per_m2": 11.2, "asymmetry": 0.63, "Vzz_axis": "at 27° to its shortest bond (to P)", "isotope": "17O", "quadrupole_coupling_size_MHz": 6.92, "highest_NQR_line_MHz": 1.94}, "O3": {"Vzz_1e21_V_per_m2": 9.03, "asymmetry": 0.28, "Vzz_axis": "towards a neighbouring P", "isotope": "17O", "quadrupole_coupling_size_MHz": 5.59, "highest_NQR_line_MHz": 1.65}, "O4": {"Vzz_1e21_V_per_m2": 9.86, "asymmetry": 0.82, "Vzz_axis": "at 23° to its shortest bond (to P)", "isotope": "17O", "quadrupole_coupling_size_MHz": 6.1, "highest_NQR_line_MHz": 1.66}, "O5": {"Vzz_1e21_V_per_m2": 12.0, "asymmetry": 0.57, "Vzz_axis": "at 26° to its shortest bond (to P)", "isotope": "17O", "quadrupole_coupling_size_MHz": 7.41, "highest_NQR_line_MHz": 2.1}, "O6": {"Vzz_1e21_V_per_m2": 13.5, "asymmetry": 0.44, "Vzz_axis": "at 27° to its shortest bond (to P)", "isotope": "17O", "quadrupole_coupling_size_MHz": 8.35, "highest_NQR_line_MHz": 2.42}, "O7": {"Vzz_1e21_V_per_m2": 10.1, "asymmetry": 0.16, "Vzz_axis": "towards a neighbouring P", "isotope": "17O", "quadrupole_coupling_size_MHz": 6.25, "highest_NQR_line_MHz": 1.87}, "O8": {"Vzz_1e21_V_per_m2": 11.5, "asymmetry": 0.63, "Vzz_axis": "at 23° to its shortest bond (to P)", "isotope": "17O", "quadrupole_coupling_size_MHz": 7.09, "highest_NQR_line_MHz": 1.99}, "O9": {"Vzz_1e21_V_per_m2": 13.9, "asymmetry": 0.4, "Vzz_axis": "at 24° to its shortest bond (to P)", "isotope": "17O", "quadrupole_coupling_size_MHz": 8.63, "highest_NQR_line_MHz": 2.52}}}, "ground_state": {"method": "r²SCAN+U", "program": "our DFT code", "energy_above_hull_meV_per_atom": 68, "magnetic_order": "antiferromagnetic"}, "notes_on_the_results": {"notes": ["By Löwdin's projections, O1's p orbital along the axis of Vzz holds 1.48 electrons, and the two across it 1.81 each on average; O6's p orbital along the axis of Vzz holds 1.48 electrons, and the two across it 1.80 each on average; O9's p orbital along the axis of Vzz holds 1.47 electrons, and the two across it 1.80 each on average. These counts move charge from anions to cations, so they compare only between sites with like neighbours, and to about 0.03 electron. In our tests such counts followed large changes of a gradient, but not always those of about 10%.", "Where the asymmetry is near 1, Vzz's sign and axis say little.", "The remaining notes are on the crystal's structure and ground state.", "Another structure of this formula, one from the Materials Project in space group P1, lies 7 meV per atom below the crystal.", "The electrons with a U may settle in several states, and this is the lowest that a search found in this cell."]}, "run_times": {"this_property": ["Our DFT code, r²SCAN+U single point with electric field gradients (52 atoms, 96 k-points, spin-polarised): 8.1 min on 16 vCPUs (Intel Xeon).", "Our DFT code, r²SCAN+U single point (52 atoms, 96 k-points, spin-polarised): 9.6 min on 16 vCPUs (Intel Xeon).", "Together these used 4.7 vCPU-hours."]}}